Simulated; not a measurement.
{"formula": "Na2LiZnCl5", "space_group": "Cmc2_1", "property": "Bader charges", "method": {"name": "r²SCAN, with Bader's analysis of the density", "program": "our DFT code", "known_error": "In our tests on over 100 crystals, our DFT code's and VASP's mean charges of an element differed by 0.01 e in the median, and by about 0.3 e at most, in perchlorates, where our DFT code's match a calculation with all the electrons."}, "notes": ["Sites are numbered by element in the order of the structure's list, and are given only where an element's atoms differ by 0.05 e or more.", "A Bader charge is not an oxidation state: in a salt it's usually smaller, and in an alloy it also counts how the atoms share the space.", "Our own script averages the atoms' charges, and gives any maximum of the density on a bond between two like atoms of a non-metal or metalloid to those atoms.", "The remaining notes are on the crystal's structure and ground state.", "The gap of a halide in r²SCAN is typically 25 to 35% too narrow, by our tests."], "caution": "The crystal's structure or ground state is in some doubt; see the notes after the results.", "values": {"mean_charges_e": {"Na": 0.9, "Li": 0.91, "Zn": 1.17, "Cl": -0.78}, "charges_of_unlike_sites_e": {"Cl1": -0.63, "Cl2": -0.89, "Cl3": -0.88, "Cl4": -0.76, "Cl5": -0.72}, "mean_basin_volumes_Å3": {"Na": 10.0, "Li": 3.8, "Zn": 11.8, "Cl": 31.8}}, "structure": {"cell": {"a": 3.748, "b": 17.489, "c": 11.896}, "sites": [["Na", "4a", 0, 0.1371, 0], ["Na", "4a", 0, 0.1333, 0.3541], ["Li", "4a", 0, 0.219, 0.7169], ["Zn", "4a", 0, 0.4406, 0.1114], ["Cl", "4a", 0, 0.0409, 0.7176], ["Cl", "4a", 0, 0.2961, 0.347], ["Cl", "4a", 0, 0.3525, 0.6831], ["Cl", "4a", 0, 0.3173, 0.051], ["Cl", "4a", 0, 0.4942, 0.4515]], "relaxed_in": "r²SCAN", "starting_structure": "a calculated one from the Alexandria database"}, "ground_state": {"method": "r²SCAN", "program": "our DFT code", "energy_above_hull_meV_per_atom": 51, "magnetic_order": "none"}, "notes_on_the_results": {"notes": ["The remaining notes are on the crystal's structure and ground state.", "The crystal's relaxation moved far from the starting structure."]}, "run_times": {"this_property": ["Our DFT code, r²SCAN single point with Bader charges (18 atoms, 120 k-points): 39 s on 4 vCPUs (Intel Xeon)."]}}